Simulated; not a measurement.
{"formula": "LuTaO4", "space_group": "I4_1/a", "property": "band gap", "method": {"name": "HSE06, without phonons or spin–orbit coupling, but for the values that name the coupling", "program": "dft"}, "notes": ["HSE06's band edges were sought on its k-mesh, at points where the ground state's bands lie at or near their edges, and where its own levels pointed to a narrower gap. So a place that symmetry doesn't fix is usually taken from those bands, and is only rough.", "The change that spin–orbit coupling makes to the gap is from HSE06 made self-consistent with it.", "Coordinates of k are in the reciprocal axes of the conventional cell."], "values": {"band_gap_eV": 6.04, "gap_type": "indirect", "valence_top_at": "zone-boundary point k = (0, 0, 1)", "conduction_bottom_at": "near k = (0.55, 0.42, 0.07)", "least_direct_gap_eV": 6.16, "least_direct_gap_at": "Γ", "band_gap_with_spin_orbit_eV": 6.03, "least_direct_gap_with_spin_orbit_eV": 6.14}, "structure": {"origin_choice": 2, "cell": {"a": 5.134, "c": 10.794}, "sites": [["Lu", "4a", 0, 0.25, 0.125], ["Ta", "4b", 0, 0.25, 0.625], ["O", "16f", 0.1848, 0.0007, 0.2834]], "relaxed_in": "r²SCAN", "starting_structure": "a guess, made by putting other elements into another crystal's structure, and relaxing or resizing it with learned potentials"}, "ground_state": {"method": "r²SCAN", "program": "dft", "energy_above_hull_meV_per_atom": 14, "band_gap_eV": 4.88, "band_gap_with_spin_orbit_eV": 4.83, "magnetic_order": "none"}, "notes_on_the_results": {"notes": ["The remaining notes are on the crystal's structure and ground state.", "The crystal lies 14 meV per atom above another structure of this formula, one from the Materials Project in space group P2/c."], "on_the_method": {"known_error": "In our tests on 35 oxides of early transition metals to which it gave over 4 eV, HSE06's gap was always wider than the measured one, mostly an edge of absorption, by 1.0 eV on average."}}, "run_times": {"this_property": ["HSE06 single point with band energies, 2 runs (12 atoms, 32 k-points): 11 s (bands at 4 k-points) and 13 s (bands at 1 k-point) on 16 vCPUs (AMD EPYC).", "HSE06+SOC single point with band energies (12 atoms, 32 k-points, bands at 1 k-point): 49 s on 16 vCPUs (AMD EPYC).", "Together these used 19 vCPU-minutes."]}}